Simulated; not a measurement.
{"formula": "LiSn3Cl7", "space_group": "C222_1", "property": "orbital make-up of the electronic states", "method": {"name": "r²SCAN+rVV10, with Löwdin's projections of the states", "program": "our DFT code", "known_error": "In our tests on 61 crystals, our DFT code and VASP agreed within 0.05 eV on a centre and 1 point on a share nine times in ten, but another choice of orbitals often changes a share by 10 to 60% of itself, and typically moves a centre by 0.1 eV, or by 0.3 for an early metal's d and 0.7 for a metal's p."}, "notes": ["Our DFT code projects the states on free atoms' orbitals, made orthogonal by Löwdin's method, and our own script averages over energy, so counts and shares are approximate.", "A shell's centre is the mean energy of the middle 80% of its filled states, over all its element's atoms, and its marks are the means around their 10% and 90% points. Its count includes its share of the bonds, so a formally empty shell has one too.", "Energies are from the valence-band top, and states are counted down to −17 eV. A shell may have gaps between its marks, so its centre is a mean and needn't be a level. Weight in a distant band can pull a mark far out, and the centre too.", "The shares of the highest filled and the lowest empty state are means over any states that are degenerate with them. Those within 0.3 eV can differ, since a flatter band nearby can outweigh that state.", "The rest of the states lies in shells that aren't named, such as most elements' outer s, or in no orbital, as between the atoms. Most metals' empty p shells aren't projected on, so their neighbours' counts and shares take in part of that weight.", "These states are calculated without spin–orbit coupling, which would split Sn 5p.", "The remaining notes are on the crystal's structure and ground state.", "The gap of a halide in r²SCAN+rVV10 is typically 25 to 35% too narrow, by our tests.", "With spin–orbit coupling a gap in r²SCAN+rVV10 is usually too narrow, so it needn't be nearer the real one than the gap without."], "structure": {"cell": {"a": 9.861, "b": 13.188, "c": 9.389}, "sites": [["Li", "4a", 0.0077, 0, 0], ["Sn", "4a", 0.5733, 0, 0], ["Sn", "8c", 0.2107, 0.2048, 0.2041], ["Cl", "4b", 0, 0.0628, 0.25], ["Cl", "4b", 0, 0.3335, 0.25], ["Cl", "4b", 0, 0.6119, 0.25], ["Cl", "8c", 0.1676, 0.1404, 0.95], ["Cl", "8c", 0.2168, 0.1173, 0.5542]], "relaxed_in": "r²SCAN+rVV10", "starting_structure": "a calculated one from the Alexandria database"}, "values": {"filled_shells": {"Sn 5s": {"electrons_per_atom": 1.9, "centre_eV": -4.46, "lower_mark_eV": -7.5, "upper_mark_eV": -0.3}, "Sn 5p": {"electrons_per_atom": 1.3, "centre_eV": null, "lower_mark_eV": null, "upper_mark_eV": -1.4}, "Cl 3p": {"electrons_per_atom": 5.5, "centre_eV": -2.49, "lower_mark_eV": -4.4, "upper_mark_eV": -1.0}}, "shares_within_0.3_eV_of_the_valence_band_top_percent": {"Cl 3p": 60, "Sn 5s": 33, "Sn 5p": 5, "the rest": 1}, "shares_within_0.3_eV_of_the_conduction_band_bottom_percent": {"Sn 5p": 76, "Cl 3p": 11, "Sn 5s": 1, "the rest": 11}, "shares_of_the_highest_filled_state_percent": {"Cl 3p": 61, "Sn 5s": 34, "Sn 5p": 5, "the rest": 1}, "shares_of_the_lowest_empty_state_percent": {"Sn 5p": 75, "Cl 3p": 10, "Sn 5s": 1, "the rest": 13}}, "ground_state": {"method": "r²SCAN+rVV10", "program": "our DFT code", "energy_above_hull_meV_per_atom": 65, "magnetic_order": "none"}, "notes_on_the_results": {"notes": ["Part of Sn 5p lies far down, among the s bands, which pull its lower mark down to −14.8 eV, and can pull its centre too, which comes out at −4.68 eV, so neither is given as a value."]}, "run_times": {"this_property": ["Our DFT code, r²SCAN+rVV10 single point with density of states (22 atoms, 48 k-points, 294-point k-mesh for the density of states): 1.7 min on 16 vCPUs (Intel Xeon)."]}}